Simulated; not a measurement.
{"formula": "K2Na4Be2O5", "space_group": "P4_2/mnm", "property": "infrared spectrum", "method": {"name": "r²SCAN, from the harmonic vibrations at Γ and the Born charges", "program": "dft", "known_error": "In our tests of r²SCAN on 200 measured infrared and Raman lines of 41 crystals, half of the frequencies were within 1.6% and nine in ten within 7%, soft ones worst, but no intensity was compared with a measurement."}, "notes": ["By symmetry, the optical modes are 5A1g + 4B1g + 6B2g + 9Eg, seen in Raman spectra alone; 6A2u + 12Eu, seen in infrared spectra alone; and 2A1u + 3A2g + 6B1u + B2u, seen in neither.", "Only a few kinds of bond are examined in naming a mode's motion, so it may also stretch others.", "The lines are at their harmonic, transverse frequencies. Stability away from Γ wasn't calculated. Intensities are areas, averaged over directions and for a mole of the formula as it's written. A relative one has the largest as 100, and is null where symmetry forbids the line. Brackets give the direction of the field that is absorbed. Only the main shares of the kinetic energy are given.", "The remaining notes are on the crystal's structure and ground state.", "The gap in r²SCAN is typically 20 to 30% too narrow, by our tests."], "caution": "Some of these results are doubtful; see the notes after them.", "values": {"infrared_active_lines": 18, "strongest_line_cm-1": 926, "its_intensity_km_per_mol": 1411, "total_intensity_km_per_mol": 5195, "highest_polar_longitudinal_frequency_cm-1": 1012, "lines": [{"frequency_cm-1": 71, "symmetry": "Eg", "relative_intensity": null, "raman_active": true, "kinetic_energy": "K 59%, Na 23%, O 18%"}, {"frequency_cm-1": 100, "symmetry": "Eu (⊥ c)", "relative_intensity": 0, "raman_active": false, "kinetic_energy": "K 71%, O 19%"}, {"frequency_cm-1": 106, "symmetry": "B1u", "relative_intensity": null, "raman_active": false, "kinetic_energy": "K 86%"}, {"frequency_cm-1": 112, "symmetry": "B1g", "relative_intensity": null, "raman_active": true, "kinetic_energy": "K 80%, Na 19%"}, {"frequency_cm-1": 115, "symmetry": "Eg", "relative_intensity": null, "raman_active": true, "kinetic_energy": "Na 52%, K 33%, O 15%"}, {"frequency_cm-1": 133, "symmetry": "A2g", "relative_intensity": null, "raman_active": false, "kinetic_energy": "K 99%"}, {"frequency_cm-1": 134, "symmetry": "A2u (∥ c)", "relative_intensity": 12, "raman_active": false, "kinetic_energy": "K 63%, O 24%"}, {"frequency_cm-1": 142, "symmetry": "Eu (⊥ c)", "relative_intensity": 0, "raman_active": false, "kinetic_energy": "Na 60%, K 33%"}, {"frequency_cm-1": 147, "symmetry": "Eg", "relative_intensity": null, "raman_active": true, "kinetic_energy": "Na 98%"}, {"frequency_cm-1": 152, "symmetry": "Eu (⊥ c)", "relative_intensity": 2, "raman_active": false, "kinetic_energy": "Na 68%, K 28%"}, {"frequency_cm-1": 173, "symmetry": "B1g", "relative_intensity": null, "raman_active": true, "kinetic_energy": "Na 45%, O 35%"}, {"frequency_cm-1": 173, "symmetry": "A2u (∥ c)", "relative_intensity": 0, "raman_active": false, "kinetic_energy": "Na 78%, O 18%"}, {"frequency_cm-1": 178, "symmetry": "A1u", "relative_intensity": null, "raman_active": false, "kinetic_energy": "Na 86%"}, {"frequency_cm-1": 184, "symmetry": "B2g", "relative_intensity": null, "raman_active": true, "kinetic_energy": "Na 71%, K 27%"}, {"frequency_cm-1": 198, "symmetry": "A1g", "relative_intensity": null, "raman_active": true, "kinetic_energy": "K 93%"}, {"frequency_cm-1": 203, "symmetry": "B1u", "relative_intensity": null, "raman_active": false, "kinetic_energy": "Na 49%, O 41%"}, {"frequency_cm-1": 209, "symmetry": "Eu (⊥ c)", "relative_intensity": 3, "raman_active": false, "kinetic_energy": "O 49%, Na 39%"}, {"frequency_cm-1": 211, "symmetry": "B2g", "relative_intensity": null, "raman_active": true, "kinetic_energy": "K 72%, Na 27%"}, {"frequency_cm-1": 212, "symmetry": "Eg", "relative_intensity": null, "raman_active": true, "kinetic_energy": "O 81%", "motion": "turns Be₂O₅ groups"}, {"frequency_cm-1": 229, "symmetry": "B1g", "relative_intensity": null, "raman_active": true, "kinetic_energy": "O 53%, Na 36%", "motion": "turns Be₂O₅ groups"}, {"frequency_cm-1": 229, "symmetry": "A1u", "relative_intensity": null, "raman_active": false, "kinetic_energy": "O 86%", "motion": "bends Be₂O₅ groups"}, {"frequency_cm-1": 232, "symmetry": "Eu (⊥ c)", "relative_intensity": 2, "raman_active": false, "kinetic_energy": "O 65%, K 21%", "motion": "bends Be₂O₅ groups"}, {"frequency_cm-1": 233, "symmetry": "Eg", "relative_intensity": null, "raman_active": true, "kinetic_energy": "Na 63%, O 37%"}, {"frequency_cm-1": 244, "symmetry": "B1u", "relative_intensity": null, "raman_active": false, "kinetic_energy": "O 83%", "motion": "bends Be₂O₅ groups"}, {"frequency_cm-1": 244, "symmetry": "Eu (⊥ c)", "relative_intensity": 84, "raman_active": false, "kinetic_energy": "O 53%, Na 35%"}, {"frequency_cm-1": 253, "symmetry": "Eg", "relative_intensity": null, "raman_active": true, "kinetic_energy": "Na 62%, O 37%"}, {"frequency_cm-1": 256, "symmetry": "A2u (∥ c)", "relative_intensity": 15, "raman_active": false, "kinetic_energy": "O 73%, Na 25%", "motion": "bends Be₂O₅ groups"}, {"frequency_cm-1": 258, "symmetry": "Eu (⊥ c)", "relative_intensity": 2, "raman_active": false, "kinetic_energy": "Na 68%, O 24%"}, {"frequency_cm-1": 269, "symmetry": "Eg", "relative_intensity": null, "raman_active": true, "kinetic_energy": "Na 88%"}, {"frequency_cm-1": 272, "symmetry": "A2g", "relative_intensity": null, "raman_active": false, "kinetic_energy": "O 87%", "motion": "turns Be₂O₅ groups"}, {"frequency_cm-1": 278, "symmetry": "A1g", "relative_intensity": null, "raman_active": true, "kinetic_energy": "Na 90%"}, {"frequency_cm-1": 288, "symmetry": "Eu (⊥ c)", "relative_intensity": 0, "raman_active": false, "kinetic_energy": "Na 80%, O 18%"}, {"frequency_cm-1": 290, "symmetry": "B2g", "relative_intensity": null, "raman_active": true, "kinetic_energy": "Na 94%"}, {"frequency_cm-1": 294, "symmetry": "B2u", "relative_intensity": null, "raman_active": false, "kinetic_energy": "O 100%", "motion": "bends Be₂O₅ groups"}, {"frequency_cm-1": 319, "symmetry": "B1u", "relative_intensity": null, "raman_active": false, "kinetic_energy": "O 44%, Na 44%"}, {"frequency_cm-1": 336, "symmetry": "A1g", "relative_intensity": null, "raman_active": true, "kinetic_energy": "O 93%", "motion": "bends Be₂O₅ groups"}, {"frequency_cm-1": 360, "symmetry": "A2u (∥ c)", "relative_intensity": 18, "raman_active": false, "kinetic_energy": "Na 55%, O 39%"}, {"frequency_cm-1": 372, "symmetry": "B2g", "relative_intensity": null, "raman_active": true, "kinetic_energy": "O 91%", "motion": "bends Be₂O₅ groups"}, {"frequency_cm-1": 396, "symmetry": "Eg", "relative_intensity": null, "raman_active": true, "kinetic_energy": "O 82%", "motion": "bends Be₂O₅ groups"}, {"frequency_cm-1": 447, "symmetry": "Eu (⊥ c)", "relative_intensity": 5, "raman_active": false, "kinetic_energy": "O 85%", "motion": "bends Be₂O₅ groups"}, {"frequency_cm-1": 506, "symmetry": "B1u", "relative_intensity": null, "raman_active": false, "kinetic_energy": "O 94%", "motion": "bends Be₂O₅ groups"}, {"frequency_cm-1": 516, "symmetry": "A2u (∥ c)", "relative_intensity": 1, "raman_active": false, "kinetic_energy": "O 95%", "motion": "bends Be₂O₅ groups"}, {"frequency_cm-1": 566, "symmetry": "A1g", "relative_intensity": null, "raman_active": true, "kinetic_energy": "O 85%", "motion": "stretches Be–O symmetrically"}, {"frequency_cm-1": 579, "symmetry": "B2g", "relative_intensity": null, "raman_active": true, "kinetic_energy": "O 80%, Be 17%", "motion": "stretches Be–O symmetrically"}, {"frequency_cm-1": 624, "symmetry": "Eu (⊥ c)", "relative_intensity": 18, "raman_active": false, "kinetic_energy": "Be 83%, O 17%", "motion": "bends Be₂O₅ groups"}, {"frequency_cm-1": 632, "symmetry": "B1g", "relative_intensity": null, "raman_active": true, "kinetic_energy": "Be 87%", "motion": "bends Be₂O₅ groups"}, {"frequency_cm-1": 632, "symmetry": "A2g", "relative_intensity": null, "raman_active": false, "kinetic_energy": "Be 86%", "motion": "bends Be₂O₅ groups"}, {"frequency_cm-1": 706, "symmetry": "Eu (⊥ c)", "relative_intensity": 14, "raman_active": false, "kinetic_energy": "O 87%", "motion": "stretches Be–O symmetrically"}, {"frequency_cm-1": 903, "symmetry": "A1g", "relative_intensity": null, "raman_active": true, "kinetic_energy": "Be 81%, O 19%", "motion": "stretches Be–O symmetrically"}, {"frequency_cm-1": 916, "symmetry": "B2g", "relative_intensity": null, "raman_active": true, "kinetic_energy": "Be 77%, O 22%", "motion": "stretches Be–O symmetrically"}, {"frequency_cm-1": 926, "symmetry": "A2u (∥ c)", "relative_intensity": 100, "raman_active": false, "kinetic_energy": "Be 78%, O 22%", "motion": "stretches Be–O antisymmetrically"}, {"frequency_cm-1": 933, "symmetry": "Eu (⊥ c)", "relative_intensity": 91, "raman_active": false, "kinetic_energy": "Be 57%, O 43%", "motion": "stretches Be–O antisymmetrically"}, {"frequency_cm-1": 937, "symmetry": "Eg", "relative_intensity": null, "raman_active": true, "kinetic_energy": "Be 78%, O 22%", "motion": "stretches Be–O antisymmetrically"}, {"frequency_cm-1": 1007, "symmetry": "B1u", "relative_intensity": null, "raman_active": false, "kinetic_energy": "Be 73%, O 26%", "motion": "stretches Be–O antisymmetrically"}]}, "structure": {"cell": {"a": 5.923, "c": 9.948}, "sites": [["K", "4f", 0.32, 0.32, 0], ["Na", "4d", 0, 0.5, 0.25], ["Na", "4e", 0, 0, 0.2256], ["Be", "4g", 0.1873, 0.8127, 0], ["O", "2a", 0, 0, 0], ["O", "8j", 0.2257, 0.2257, 0.3619]], "relaxed_in": "r²SCAN", "starting_structure": "a calculated one from the Materials Project"}, "ground_state": {"method": "r²SCAN", "program": "dft", "energy_above_hull_meV_per_atom": 0, "magnetic_order": "none"}, "notes_on_the_results": {"notes": ["The second strongest line, at 933 cm⁻¹, is 91% as strong as the strongest, so a small error could make them change places.", "The Born charges, as means over directions and each element's atoms, are 1.11 for K, 0.97 for Na, 1.39 for Be and −1.77 for O. A line's dipole needn't follow from the mean Born charges, since their principal values run from 0.46 to 1.90 for Be and from −2.71 to −1.22 for O."]}, "run_times": {"this_property": ["r²SCAN DFPT Γ-point phonons, permittivity and Born charges with their ground state (26 atoms, 36 k-points, further k-points of its own for the field's response): 37 s on 16 vCPUs (AMD EPYC)."]}}